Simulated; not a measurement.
{"material": "amorphous Si₁₈As₁₂Te₇₀", "family": "chalcogenide glasses", "design": {"Ge": 0, "As": 12, "Sb": 0, "Si": 18, "Ga": 0, "chalcogens": {"Te": 100}}, "nominal_atomic_percent": {"Si": 18, "As": 12, "Te": 70.0}, "method": "A learned potential (a NEP fitted to r²SCAN-D3) cooled 16 melts of about 400 atoms from 1400 K at 0.5 K/ps in LAMMPS. The melts were cooled under 0.1 GPa, which was then released. The densities and neighbours are the potential's, at 300 K, over the 16 that stayed amorphous. The mean coordination counts an atom's neighbours, which lie within 1.18 times the sum of the covalent radii. The neighbours are counted in the same way. The rest are means over small cells, which the potential quenched faster. r²SCAN-D3 in the DFT code relaxed the atoms without spin, in a cell whose volume the potential had set, and HSE06 was run on the result. A gap lies between a cell's highest filled and lowest empty levels at Γ. The gap without tail states leaves about four orbitals per hundred atoms out of each band. The formation energy is from the elements' crystals, with no correction. The quench is many orders of magnitude faster than any real melt's, and the glass has no hydrogen or pores, so a deposited film may be denser or lighter. This composition may crystallise or unmix when it is really melted. In tests r²SCAN-D3 lowered the potential's resting cells by 20 to 75 meV/atom, so the potential's structures are approximate.", "check_against_measurements": {"summary": "This method's density was compared with 44 bulk chalcogenide glasses. It was 5% low on average and 12% low at worst, and a change between any two was off by 4.4% (root mean square). Between like glasses of one series it did no better than keeping the volume of an atom constant. The error follows the composition, for a reason that is unchecked. Ge–As–Se glasses with at most 25% Ge and at least 60% Se were 6 to 10% too light and GeS₂ 12%, while selenides with 33 to 40% Ge were within 2%, glasses with Ga within about 3%, and tellurides 0 to 5% too light. The number density is the same quantity over the known mean mass, so it has the same errors. No deposited film was compared, and nor was any gap, formation energy or coordination number.", "properties": {"density": {"bar": "met", "least_change_taken_as_resolved": "13%"}, "number density": {"bar": "met", "least_change_taken_as_resolved": "13%"}}}, "density_g_per_cm3": {"mean": 4.867, "standard_error": 0.006}, "atoms_per_nm3": {"mean": 28.354, "standard_error": 0.035}, "mean_coordination": {"mean": 2.569, "standard_error": 0.004}, "formation_energy_ev_per_atom": {"mean": 0.054, "standard_error": 0.002}, "r2scan_gap_ev": {"mean": 0.546, "standard_error": 0.095}, "r2scan_gap_without_tail_states_ev": {"mean": 1.126, "standard_error": 0.023}, "hse06_gap_ev": {"mean": 0.818, "standard_error": 0.127}, "hse06_gap_without_tail_states_ev": {"mean": 1.516, "standard_error": 0.03}, "each_glass_density_g_per_cm3": [4.874, 4.843, 4.871, 4.824, 4.878, 4.881, 4.879, 4.894, 4.876, 4.811, 4.87, 4.887, 4.881, 4.889, 4.865, 4.844], "neighbours": {"As": {"As": {"number": 0.388, "distance_angstrom": 2.515}, "Si": {"number": 0.794, "distance_angstrom": 2.409}, "Te": {"number": 1.833, "distance_angstrom": 2.665}}, "Si": {"As": {"number": 0.53, "distance_angstrom": 2.409}, "Si": {"number": 0.193, "distance_angstrom": 2.362}, "Te": {"number": 3.278, "distance_angstrom": 2.539}}, "Te": {"As": {"number": 0.314, "distance_angstrom": 2.665}, "Si": {"number": 0.843, "distance_angstrom": 2.539}, "Te": {"number": 0.967, "distance_angstrom": 2.872}}}, "small_cells": {"asked": 6, "relaxed": 6, "with_hse06": 6, "whose_relaxation_ended_early": 0, "with_crystalline_order": 0}, "run_times": ["a learned potential's quench at 0.5 K/ps in LAMMPS, 4 melts to a run, 4 runs (400 atoms): 5,148 to 7,121 s each on 4 vCPUs (AMD EPYC, Intel Xeon).", "a learned potential's quench of 6 small cells in LAMMPS (80 atoms): 236 s on 4 vCPUs (AMD EPYC).", "r²SCAN-D3 relaxation, 6 runs (80 to 83 atoms): 108 to 656 s each on 16 vCPUs (AMD EPYC, Intel Xeon).", "r²SCAN-D3 single point, 6 runs (80 to 83 atoms): 10 to 15 s each on 16 vCPUs (AMD EPYC).", "HSE06 single point, 6 runs (80 to 83 atoms): 31 to 71 s each on 16 vCPUs (AMD EPYC, Intel Xeon)."]}